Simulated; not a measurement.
{"formula": "Cu6AuSn", "space_group": "P-6m2", "property": "optical response and colour of a metal", "method": {"name": "r²SCAN", "program": "dft", "known_error": "In our tests on 21 metals, its reflectance near 633 nm missed the measured one by 4 percentage points in the median, but by 19 to 28 in copper, TiN and AuAl₂, and in an earlier test by 38 in VN."}, "notes": ["The spectrum is that of independent particles, without local fields or spin–orbit coupling. The free electrons' damping isn't calculated, but taken as 0.1 eV. The transitions between bands are smeared by 0.1 eV, and their lifetimes, which would smooth peaks and dips, are left out.", "A reflectance is a flat surface's at normal incidence, and the colour is that of its mirror reflection in daylight. They and ε are means over polarisations. The film is free-standing and has that mean ε, and the sunlight is AM1.5G. The sphere is far smaller than the wavelength, and a value for a range is a mean over photon energy.", "r²SCAN puts the filled d bands of Cu too high, so any transitions from them begin too low, in a true metal by some tenths of an eV.", "The lowest plasmon is taken as the first energy at which ε₁ rises through zero with an ε₂ under 2, or under 5 if that zero is sharp. The strongest peak of energy loss can lie far higher. Over 8 eV ε₁ often grazes zero, so the plasmon can be many eV wide, and another zero could have counted. Its energy hasn't been tested against measurement."], "structure": {"cell": {"a": 5.363, "c": 4.328}, "sites": [["Cu", "3j", 0.5084, 0.4916, 0], ["Cu", "3k", 0.8265, 0.1735, 0.5], ["Au", "1a", 0, 0, 0], ["Sn", "1d", "1/3", "2/3", 0.5]], "relaxed_in": "r²SCAN", "starting_structure": "a calculated one from the Alexandria database"}, "values": {"unscreened_plasma_energy_of_free_electrons_eV": 6.32, "least_unscreened_plasma_energy_over_polarisations_eV": 5.75, "polarisation_of_plasmon_and_onset": "along c", "lowest_plasmon_eV": 11.71, "interband_onset_eV": null, "reflectance_percent": {"450 nm": 56, "550 nm": 67, "633 nm": 80, "650 nm": 82}, "permittivity_at_633_nm": {"ε1": -16, "ε2": 9.2}, "interband_ε2": {"0.5 eV": 114, "0.75 eV": 71, "1 eV": 57, "1.25 eV": 35, "1.5 eV": 17, "2 eV": 8.5, "3 eV": 9.1, "5 eV": 5.8}, "plasmonic_quality_−ε1/ε2_at_633_nm": 1.8, "colour_CIELAB": {"L*": 86, "a*": 4, "b*": 10, "C*": 11}, "sunlight_absorbed_by_an_opaque_piece_percent": 24, "daylight_through_a_10_nm_film_percent": 35, "width_of_hyperbolic_range_eV": 0.0, "absorption_of_a_small_sphere_in_water_um2_per_um3": {"400 to 700 nm": 21, "700 to 1350 nm": 2.1}, "mean_interband_ε2_from_800_to_2500_nm": 55}, "ground_state": {"method": "r²SCAN", "program": "dft", "energy_above_hull_meV_per_atom": 32, "magnetic_order": "none"}, "notes_on_the_results": {"notes": ["The free electrons' plasma energy is 6.32 eV (5.8 across c and 7.3 along c). The plasmon is given for light polarised along c, where the crystal conducts best. With the transitions between bands, the lowest plasmon lies at 11.71 eV, where that polarisation's ε₁ rises through zero and ε₂, with the free electrons' part, is 1.8.", "For light polarised along c, the ε₂ of the transitions between bands is already over 1 at 0.3 eV, the lowest energy that is looked at, so no onset is given. A clear window, in which it stays under 1 just above the plasmon, is looked for only where the plasmon lies under 5 eV.", "The absorption of a small sphere of it in water has no strong, clear peak between 0.5 and 5 eV, but rises to 81 μm² per μm³ by 5 eV. The sphere's plasmon needs ε₁ near −3.5 and a small ε₂.", "The remaining notes are on the crystal's structure and ground state.", "The crystal's relaxation began in space group Amm2 with 8 atoms in the primitive cell, and ended within 0.03 Å of the higher symmetry of space group P-6m2."]}, "run_times": {"this_property": ["r²SCAN single point with independent-particle optics (8 atoms, 576 k-points, 144-point k-mesh for the optics, 111 bands, k·p interpolation between the k-points): 2.0 min on 4 vCPUs (AMD EPYC)."]}}